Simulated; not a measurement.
{"formula": "Mg3Ga2Sn", "space_group": "P4/mmm", "property": "relaxed structure and formation energy", "method": {"name": "r²SCAN", "program": "dft", "known_error": "On alloys and other crystals with few anions or none in our tests, it missed measured formation enthalpies by 0.05 eV per atom and volumes by 1.5% on average. Its competing phases and elements may have used any of our builds. Put on one zero, their energies agreed within 0.13 meV per atom in nine of ten, but about one magnetic run in fifty ended in another state."}, "notes": ["The values with spin–orbit coupling rest on a further run, with no atom moved. All the others leave it out.", "The hull is built from a list of measured and predicted phases of these elements, in the same method. Most of those were relaxed by a learned potential and then loosely by DFT, which in a few left the potential's cell as it was.", "The states at the Fermi level are averaged over about 0.1 eV.", "A label such as Mg1 counts that element's sites, in the structure's order.", "The formation energy is relative to hcp Mg, α-Ga and grey Sn.", "Our list of phases has no other structure of this formula, so none was compared.", "r²SCAN puts grey tin, the reference for Sn, about 0.1 eV per atom too far below white tin, the metal (against the real difference in Mehl et al., arXiv:2010.07168). So a metal's formation energy can be about 0.1 eV too high for each Sn atom, as our fit to measured intermetallics also finds, with a wide scatter. That changes its energy above the hull only where elemental Sn is a competing phase."], "structure": {"cell": {"a": 3.169, "c": 12.102}, "sites": [["Mg", "1a", 0, 0, 0], ["Mg", "2g", 0, 0, 0.3104], ["Ga", "2h", 0.5, 0.5, 0.1572], ["Sn", "1d", 0.5, 0.5, 0.5]], "relaxed_in": "r²SCAN", "before_relaxation": {"source": "a calculated one from the Alexandria database", "space_group": "P4/mmm", "cell": {"a": 3.306, "c": 11.502}, "sites": [["Mg", "1a", 0, 0, 0], ["Mg", "2g", 0, 0, 0.3074], ["Ga", "2h", 0.5, 0.5, 0.1543], ["Sn", "1d", 0.5, 0.5, 0.5]]}}, "values": {"formation_energy_eV_per_atom": -0.103, "energy_above_hull_meV_per_atom": 102, "cohesive_energy_eV_per_atom": 2.45, "band_gap_eV": 0.0, "states_at_fermi_level_per_eV_per_atom": 0.35, "unenhanced_sommerfeld_coefficient_mJ_per_K2_per_mol_of_atoms": 0.83, "density_g_per_cm3": 4.52, "volume_Å3_per_atom": 20.25, "magnetic_order": "none", "formation_energy_with_spin_orbit_eV_per_atom": -0.102, "band_gap_with_spin_orbit_eV": 0.0, "states_at_fermi_level_with_spin_orbit_per_eV_per_atom": 0.35, "dimensions_of_bonding": 3, "is_polar": false, "nearest_neighbours_Å": {"Mg–Ga": 2.91, "Sn–Sn": 3.17}, "neighbours": {"Mg1": "8 Ga at 2.94 Å and 4 Mg at 3.17 Å [cuboctahedron]", "Mg2": "4 Ga at 2.91 Å, 4 Mg at 3.17 Å and 4 Sn at 3.21 Å [cuboctahedron]", "Ga": "8 Mg (4 at 2.91 and 4 at 2.94 Å) and 4 Ga at 3.17 Å [cuboctahedron]", "Sn": "4 Sn at 3.17 Å and 8 Mg at 3.21 Å"}, "lowest_mixture_of_other_formulas": [{"formula": "MgGa2", "space_group": "P6_3/mmc", "share_of_atoms": 0.5, "formation_energy_eV_per_atom": -0.149, "structure_is_from": "the Materials Project"}, {"formula": "Mg2Sn", "space_group": "Fm-3m", "share_of_atoms": 0.5, "formation_energy_eV_per_atom": -0.26, "structure_is_from": "the Materials Project"}], "energy_above_that_mixture_meV_per_atom": 102}, "notes_on_the_results": {"notes": ["DFT reaches this structure both by itself and after a learned potential has taken the relaxation's first steps. No distortion of lower symmetry was looked for, except any that an order of spins or orbitals brings, so the crystal may be unstable against one.", "No lower state came from starting with parallel or opposed spins."]}, "run_times": {"relaxation_and_ground_state": ["The learned potential PET-MAD, first guess at the structure, which DFT may not use (6 atoms): 9 s on 4 vCPUs (AMD EPYC).", "r²SCAN single point, 20 runs: from 6 s (6 atoms, 256 k-points, light settings) to 16 s (12 atoms, 128 k-points, spin-polarised, light settings) on 4 vCPUs (AMD EPYC), summing to 3.6 min.", "r²SCAN relaxation, 3 runs (6 atoms): from 8 s (128 k-points, 4 steps) to 12 s (324 k-points, 4 steps) on 4 vCPUs (AMD EPYC), summing to 31 s.", "r²SCAN relaxation, 2 runs (6 atoms, 726 k-points): 13 s (9 steps) and 14 s (11 steps) on 16 vCPUs (AMD EPYC).", "r²SCAN single point with band energies (6 atoms, 392 k-points, bands at 198 k-points): 20 s on 4 vCPUs (AMD EPYC).", "r²SCAN single point with density of states (6 atoms, 243 k-points, 1,944-point k-mesh for the density of states): 13 s on 4 vCPUs (AMD EPYC).", "r²SCAN+SOC single point with density of states (6 atoms, 243 k-points, 1,944-point k-mesh for the density of states): 14 s on 16 vCPUs (AMD EPYC).", "Together these used 30 vCPU-minutes."]}}